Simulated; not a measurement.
{"formula": "LaY4In5", "space_group": "P4/mmm", "property": "relaxed structure and formation energy", "method": {"name": "r²SCAN", "program": "dft", "known_error": "On alloys and other crystals with few anions or none in our tests, it missed measured formation enthalpies by 0.05 eV per atom and volumes by 1.5% on average. Its competing phases and elements may have used any of our builds. Put on one zero, their energies agreed within 0.13 meV per atom in nine of ten, but about one magnetic run in fifty ended in another state."}, "notes": ["A learned potential took the relaxation's first steps, and DFT finished it. No distortion of lower symmetry was looked for, except any that an order of spins or orbitals brings, so the crystal may be unstable against one.", "The hull is built from a list of measured and predicted phases of these elements, in the same method. Most of those were relaxed by a learned potential and then loosely by DFT, which in a few left the potential's cell as it was.", "In our tests the cohesive energies of 22 transition metals missed by 0.4 eV per atom on average, and a compound carries its elements' errors in proportion.", "The states at the Fermi level are averaged over about 0.1 eV.", "A label such as Y1 counts that element's sites, in the structure's order.", "The formation energy is relative to double hcp La, hcp Y (ferromagnetic in r²SCAN, unlike the real metal; the moments lower that metal by about 40 meV per Y atom) and tetragonal In.", "Our list of phases has no other structure of this formula, so none was compared."], "structure": {"cell": {"a": 3.799, "c": 18.93}, "sites": [["La", "1a", 0, 0, 0], ["Y", "2g", 0, 0, 0.208], ["Y", "2g", 0, 0, 0.4025], ["In", "1d", 0.5, 0.5, 0.5], ["In", "2h", 0.5, 0.5, 0.1123], ["In", "2h", 0.5, 0.5, 0.3052]], "relaxed_in": "r²SCAN", "before_relaxation": {"source": "a calculated one from the Alexandria database", "space_group": "P4/mmm", "cell": {"a": 3.787, "c": 19.154}, "sites": [["La", "1a", 0, 0, 0], ["Y", "2g", 0, 0, 0.2078], ["Y", "2g", 0, 0, 0.4027], ["In", "1d", 0.5, 0.5, 0.5], ["In", "2h", 0.5, 0.5, 0.1113], ["In", "2h", 0.5, 0.5, 0.3053]]}}, "values": {"formation_energy_eV_per_atom": -0.615, "energy_above_hull_meV_per_atom": 17, "cohesive_energy_eV_per_atom": 3.86, "band_gap_eV": 0.0, "states_at_fermi_level_per_eV_per_atom": 0.48, "unenhanced_sommerfeld_coefficient_mJ_per_K2_per_mol_of_atoms": 1.13, "density_g_per_cm3": 6.49, "volume_Å3_per_atom": 27.32, "magnetic_order": "none", "dimensions_of_bonding": 3, "is_polar": false, "nearest_neighbours_Å": {"Y–In": 3.24, "La–In": 3.43}, "neighbours": {"La": "8 In at 3.43 Å, 4 La at 3.80 Å and 2 Y at 3.94 Å", "Y1": "8 In (4 at 3.24 and 4 at 3.26 Å), 5 Y (1 at 3.68 and 4 at 3.80 Å) and 1 La at 3.94 Å", "Y2": "8 In at 3.26 Å and 6 Y (1 at 3.68, 1 at 3.69 and 4 at 3.80 Å)", "In1": "8 Y at 3.26 Å and 2 In at 3.69 Å", "In2": "4 Y at 3.24 Å, 4 La at 3.43 Å and 1 In at 3.65 Å", "In3": "8 Y at 3.26 Å and 2 In at 3.65 and 3.69 Å"}, "lowest_mixture_of_other_formulas": [{"formula": "YIn", "space_group": "Cmcm", "share_of_atoms": 0.629, "formation_energy_eV_per_atom": -0.621, "structure_is_by_analogy": true}, {"formula": "La2Y3In4", "space_group": "P2_1/c", "share_of_atoms": 0.257, "formation_energy_eV_per_atom": -0.635, "structure_is_by_analogy": true}, {"formula": "La3In5", "space_group": "Cmcm", "share_of_atoms": 0.114, "formation_energy_eV_per_atom": -0.686, "structure_is_by_analogy": true}], "energy_above_that_mixture_meV_per_atom": 17}, "notes_on_the_results": {"notes": ["The YIn in the mixture lies 17 meV per atom below a measured form, which is in space group Pm-3m (COD 1539397).", "The relaxed crystal is itself among the listed phases, one from Alexandria.", "No lower state came from starting with parallel or opposed spins."]}, "run_times": {"relaxation_and_ground_state": ["The learned potential PET-MAD, first guess at the structure, which DFT may not use (10 atoms): 12 s on 4 vCPUs (AMD EPYC).", "r²SCAN single point, 9 runs (10 atoms): from 5 s (128 k-points, light settings) to 49 s (128 k-points, spin-polarised, light settings) on 4 vCPUs, summing to 2.8 min.", "r²SCAN single point, 3 runs (20 atoms, spin-polarised, light settings): from 7 s (81 k-points) to 43 s (98 k-points) on 16 vCPUs, summing to 69 s.", "r²SCAN relaxation (10 atoms, 144 k-points, 5 steps): 7 s on 16 vCPUs (AMD EPYC).", "r²SCAN single point with band energies (10 atoms, 256 k-points, bands at 111 k-points): 6 s on 16 vCPUs (AMD EPYC).", "Together these used 34 vCPU-minutes."]}}